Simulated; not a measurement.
{"formula": "Mg2MnN2", "space_group": "C2/m", "property": "lattice thermal conductivity", "of": {"temperature_K": 300}, "method": {"name": "the phonons' Boltzmann equation with three-phonon, four-phonon and isotope scattering but none by spins, and wave-like tunnelling between branches, on forces from r²SCAN", "program": "The DFT code, phono3py 4.13 and FourPhonon 1.3, with our own scripts for the force constants", "known_error": "In our test of r²SCAN near 300 K on 44 crystals that are bonded in three dimensions, it lay typically 13% above single crystals' measured values and 50% above polycrystals', and one in ten was off by a factor of 2. None of those was a metal or a magnet, or held hydrogen."}, "notes": ["The conductivity is a mean over directions, for the perfect lattice as it is at 0 K, whether or not that survives to this temperature.", "The force constants were fitted to the forces in 142 randomly displaced supercells, with Born charges found by perturbation theory with PBEsol+U, on the crystal as relaxed in that, with a U of 3.9 eV on Mn.", "The forces are those of the antiferromagnetic state that was calculated, at 0 K. Heat that the spins carry is left out, and so is their scattering of phonons. That scattering would lower the lattice's part, above all where the spins are disordered. In our test at 300 K, MnF₂, MnO and MnTe, and NiO and Fe₂O₃ with a U, came out at 0.7 to 1.4 times their measured conductivities, but Cr₂O₃ at 3.4 times.", "The strongest bonds set the cubic forces' share, which says little of a loosely held atom.", "The carriers' medians are weighted by the heat that each mode carries, and that of the free path needn't be the product of the other two. These medians follow whichever modes still carry the heat, so more scattering can raise them.", "Branches are counted from the lowest at each wavevector.", "The phonons' mesh has 990 wavevectors, and a listed mode's share of the heat is that of all its equivalent wavevectors together. The modes nearest Γ also stand for the longer waves that the mesh misses, so their shares, and those of the lowest frequencies, depend on the mesh.", "Tunnelling between branches is in the conductivity, and is left out of the shares of the heat and of the medians.", "The crystal is taken as perfectly ordered, and any mixing of its elements on one kind of site, as in a solid solution, would usually lower the conductivity, and greatly if their masses differ widely.", "The heat capacity and the diffusivity too are the vibrations' alone.", "Wavevectors q are in the reciprocal axes of the conventional cell.", "The remaining notes are on the crystal's structure and ground state.", "r²SCAN can choose the wrong magnetic order, or give one to a crystal that really has none."], "caution": "The crystal's structure or ground state is in some doubt; see the notes after the results.", "structure": {"cell": {"a": 9.769, "b": 4.241, "c": 6.203, "beta": 112.93}, "sites": [["Mg", "4i", 0.0114, 0, 0.2287], ["Mg", "4i", 0.3319, 0, 0.9286], ["Mn", "4i", 0.3487, 0, 0.4002], ["N", "4i", 0.1791, 0, 0.1064], ["N", "4i", 0.4972, 0, 0.7206]], "relaxed_in": "r²SCAN", "starting_structure": "a calculated one from the Materials Project"}, "values": {"conductivity_W_per_m_K": 14, "conductivity_by_axis_W_per_m_K": {"a": 14, "b": 14, "c": 11}, "principal_conductivities_W_per_m_K": [10, 14, 17], "isotopically_pure_conductivity_W_per_m_K": 14, "conductivity_in_100_nm_grains_W_per_m_K": 7.7, "conductivity_by_axis_within_one_100_nm_grain_W_per_m_K": {"a": 7.5, "b": 8.4, "c": 5.8}, "frequency_below_which_heat_is_carried_in_100_nm_grains_cm-1": {"50%": 122, "90%": 314}, "percent_of_heat_by_the_lowest_three_branches_in_100_nm_grains": 63, "lattice_thermal_diffusivity_mm2_per_s": 5.2, "isochoric_heat_capacity_MJ_per_m3_K": 2.67, "heat_carriers": {"median_free_path_nm": 66, "median_speed_km_per_s": 4.4, "median_lifetime_ps": 15, "percent_of_heat_capacity_that_carries_half_the_heat": 0.63}, "frequency_below_which_heat_is_carried_cm-1": {"50%": 83, "90%": 238}, "percent_of_heat_by_frequency_cm-1": {"0 to 50": 23, "50 to 100": 35, "100 to 150": 19, "150 to 200": 10, "200 to 250": 4, "250 to 300": 3, "300 to 350": 2, "over 350": 4}, "percent_of_heat_by_branch": {"1": 17, "2": 39, "3": 22, "4": 4, "5": 4, "6": 2, "7 to 30": 12}, "modes_that_carry_the_most_heat": [{"branch": 2, "at": "q = (0, 1/11, 0)", "equivalent_wavevectors": 2, "frequency_cm-1": 34, "speed_km_per_s": 4.7, "lifetime_ps": 180, "percent_of_heat": 4.2}, {"branch": 2, "at": "q = (1/5, 0, 0)", "equivalent_wavevectors": 2, "frequency_cm-1": 35, "speed_km_per_s": 4.7, "lifetime_ps": 180, "percent_of_heat": 4.0}, {"branch": 2, "at": "q = (0, 0, 1/9)", "equivalent_wavevectors": 2, "frequency_cm-1": 28, "speed_km_per_s": 4.4, "lifetime_ps": 190, "percent_of_heat": 3.1}, {"branch": 3, "at": "q = (1/5, 1/11, 0)", "equivalent_wavevectors": 4, "frequency_cm-1": 82, "speed_km_per_s": 7.6, "lifetime_ps": 29, "percent_of_heat": 2.8}, {"branch": 1, "at": "q = (1/5, 0, −1/9)", "equivalent_wavevectors": 2, "frequency_cm-1": 35, "speed_km_per_s": 4.5, "lifetime_ps": 130, "percent_of_heat": 2.5}, {"branch": 1, "at": "q = (0, 1/11, 0)", "equivalent_wavevectors": 2, "frequency_cm-1": 31, "speed_km_per_s": 4.4, "lifetime_ps": 120, "percent_of_heat": 2.3}, {"branch": 3, "at": "q = (0, 1/11, 1/9)", "equivalent_wavevectors": 4, "frequency_cm-1": 76, "speed_km_per_s": 7.6, "lifetime_ps": 23, "percent_of_heat": 2.2}, {"branch": 3, "at": "q = (1/5, 0, 0)", "equivalent_wavevectors": 2, "frequency_cm-1": 61, "speed_km_per_s": 8.2, "lifetime_ps": 25, "percent_of_heat": 1.6}], "heat_capacity_weighted_anharmonic_linewidth_percent_of_frequency": 1.3, "cubic_forces_at_classical_thermal_displacements_percent_of_harmonic": 16, "four_phonon_percent_of_heat_carrying_phonons_scattering": 8, "tunnelling_percent_of_conductivity": 2}, "ground_state": {"method": "r²SCAN", "program": "dft", "energy_above_hull_meV_per_atom": 64, "magnetic_order": "antiferromagnetic"}, "notes_on_the_results": {"notes": ["The direction of the lowest principal value lies 18° from c.", "The conductivity would be 10% higher without four-phonon scattering, and 1% lower in the relaxation-time approximation.", "Our own correction for the longest sound waves, which phono3py's mesh samples poorly, gives 15% of the conductivity.", "The grains' walls are taken to scatter every phonon. The conductivity in grains includes 0.29 W/(m K) of tunnelling, which was calculated again with the walls' scattering added to the modes' widths. The values by axis within one grain include tunnelling.", "By the fitted force constants, the lowest optical mode at Γ is 151 cm⁻¹, with 81% of its kinetic energy on Mn and 10% on Mg; and the lowest mode of the waves that double the cell, at the zone-boundary point q = (1, 0, 0), is 89 cm⁻¹, with 74% of its kinetic energy on Mn, 14% on Mg and 11% on N. A mode can be low because its atoms are heavy, so these shares needn't show which atom is held most loosely.", "A separate calculation of its harmonic spectrum, by frozen waves, found no imaginary mode at its own wavevectors.", "The remaining notes are on the crystal's structure and ground state.", "Without a U, the gap in r²SCAN of a compound with moments on an open d shell can be several times too narrow."]}, "run_times": {"this_property": ["Drawing of randomly displaced supercells: 1 s on 4 vCPUs (Intel Xeon).", "r²SCAN single point, 146 runs (spin-polarised): from 19 s (30 atoms, 54 k-points) to 1.8 min (50 atoms, 96 k-points) on 16 vCPUs, summing to 95 min.", "PBEsol+U single point, 6 runs (10 atoms, spin-polarised): from 7 s (45 k-points, light settings) to 40 s (360 k-points) on 4 vCPUs (Intel Xeon), summing to 1.9 min.", "PBEsol+U search for the lowest filling of the orbitals, 2 runs (10 atoms, spin-polarised, light settings): 7 s (30 k-points) and 8 s (24 k-points) on 4 vCPUs (Intel Xeon).", "PBEsol+U relaxation, 2 runs (10 atoms, spin-polarised): 9 s (144 k-points, 2 steps) and 13 s (180 k-points, 10 steps) on 16 vCPUs (AMD EPYC).", "PBEsol+U single point with band energies (10 atoms, 288 k-points, bands at 240 k-points, spin-polarised): 19 s on 16 vCPUs (AMD EPYC).", "PBEsol+U single point with band energies (10 atoms, 288 k-points, bands at 24 k-points, spin-polarised): 48 s on 4 vCPUs (Intel Xeon).", "PBEsol+U DFPT permittivity and Born charges with their ground state (10 atoms, 288 k-points, further k-points of its own for the field's response, spin-polarised): 2.2 min on 16 vCPUs (AMD EPYC).", "phono3py and FourPhonon, phonon Boltzmann transport with three-phonon scattering and randomly sampled four-phonon processes, after a fit of force constants to given forces (10 atoms, 990 three-phonon q-points): 7.0 min on 16 vCPUs (AMD EPYC).", "Together these used 28 vCPU-hours."]}}